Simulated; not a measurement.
{"formula": "Pd6GeBi", "space_group": "P4/mmm", "property": "plasma frequency and Fermi velocity", "method": {"name": "r²SCAN", "program": "The DFT code and BoltzTraP2 26.3.1", "known_error": "In our tests on 28 metals, its plasma frequencies missed the measured ones by 13% in the median and were mostly too high, most of all in the magnets Fe and FeSn, at 1.7 and 2.6 times the measured."}, "notes": ["BoltzTraP2 interpolated the bands from 369 irreducible k-points. The sums over the Fermi surface are at 300 K, without spin–orbit coupling. The plasma frequency is Drude's, unscreened. All electrons are taken to have one mean free path λ, which isn't calculated. Correlations that make electrons heavier are left out."], "structure": {"cell": {"a": 4.029, "c": 7.905}, "sites": [["Pd", "1a", 0, 0, 0], ["Pd", "1b", 0, 0, 0.5], ["Pd", "4i", 0, 0.5, 0.2319], ["Ge", "1c", 0.5, 0.5, 0], ["Bi", "1d", 0.5, 0.5, 0.5]], "relaxed_in": "r²SCAN", "starting_structure": "a calculated one from the Alexandria database"}, "values": {"plasma_frequency_eV": 3.45, "rms_fermi_velocity_1e5_m_per_s": 4.37, "resistivity_times_mean_free_path_1e-16_ohm_m2": 19.4, "lowest_plasma_frequency_eV": 3.14, "highest_plasma_frequency_eV": 3.6, "resistivity_times_mean_free_path_along_best_axis_1e-16_ohm_m2": 17.6, "resistivity_times_mean_free_path_along_worst_axis_1e-16_ohm_m2": 24.4}, "ground_state": {"method": "r²SCAN", "program": "dft", "energy_above_hull_meV_per_atom": 61, "magnetic_order": "none"}, "notes_on_the_results": {"notes": ["The plasma frequency is 3.60 eV in the ab plane and 3.14 along c, with a root mean square of 3.45. On their own k-mesh, these sums have 0.38 states per eV and atom at the Fermi level.", "The resistivity times λ is 17.6 × 10⁻¹⁶ Ω m² in the ab plane and 24.4 along c, with a harmonic mean of 19.4."]}, "run_times": {"this_property": ["r²SCAN single point with band energies, 2 runs (8 atoms, 384 k-points): 17 s (bands at 65 k-points) and 26 s (bands at 160 k-points) on 4 vCPUs (AMD EPYC).", "r²SCAN single point with band energies, 3 runs (8 atoms, 384 k-points): from 10 s (bands at 369 k-points) to 14 s (bands at 320 k-points) on 16 vCPUs (AMD EPYC), summing to 38 s.", "BoltzTraP2, band interpolation and Boltzmann transport, 3 runs (8 atoms, 6 bands): from 4 s (65 irreducible k-points) to 5 s (369 irreducible k-points) on 4 vCPUs (AMD EPYC), summing to 14 s.", "Together these used 14 vCPU-minutes."]}}